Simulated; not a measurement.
{"formula": "CoRh2Pt5", "space_group": "Fmmm", "property": "magnetic moments under pressure", "method": {"name": "r²SCAN, from cells of slightly less and more volume with the shape and atoms relaxed, at 0 K", "program": "dft", "known_error": "In our tests of r²SCAN on three strongly magnetic metals, the net moment's fall with pressure was within 12% of the measured one in two of them, but three times too small in YFe₂, and in 29 crystals whose d ln m/d ln V was 1 or more, another meta-GGA found no magnetic order in half, and typically differed by a factor of two in the rest."}, "notes": ["The values leave out spin–orbit coupling.", "The remaining notes are on the crystal's structure and ground state.", "r²SCAN puts the magnetic metals Cr, Fe and Co too low in energy beside many of their compounds, so one that has been made can seem unstable, most of all where that element is among its competing phases.", "The magnetic orders were compared without spin–orbit coupling, which is strong on Rh, and can change which is lowest.", "r²SCAN can give a metal moments that are too large, or that the real one lacks, and can choose the wrong order."], "values": {"log_moment_slope_with_log_volume": 2.12, "hydrostatic_bulk_modulus_GPa": 237}, "structure": {"cell": {"a": 5.466, "b": 7.799, "c": 10.958}, "sites": [["Co", "4a", 0, 0, 0], ["Rh", "8i", 0, 0, 0.2504], ["Pt", "4b", 0, 0, 0.5], ["Pt", "16j", 0.25, 0.25, 0.125]], "relaxed_in": "r²SCAN", "starting_structure": "a calculated one from the Alexandria database"}, "ground_state": {"method": "r²SCAN", "program": "dft", "energy_above_hull_meV_per_atom": 23, "magnetic_order": "ferromagnetic"}, "notes_on_the_results": {"notes": ["With 2% less and more volume (steps of 0.02 in ln V), and the shape and atoms relaxed, in the same magnetic order, the pressure changes by +4.98 and −4.50 GPa, which is a bulk modulus of 237 GPa. Each 1% of volume changes a by 0.35%, b by 0.32% and c by 0.34%.", "The integral of the spin density's size, which is 0.85 μB per atom, changes by −4.50% when squeezed and by +3.99% when stretched, so d ln m/d ln V is 2.12. The net moment changes by −0.278 and +0.244 μB per formula unit."]}, "run_times": {"this_property": ["r²SCAN relaxation in a fixed cell, 8 runs (8 atoms, 972 k-points, spin-polarised): from 21 s to 68 s (both of those: 1 step) on 16 vCPUs, summing to 5.8 min."]}}